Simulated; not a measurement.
{"formula": "Ti2O2F3", "space_group": "Cc", "property": "electric field gradients and quadrupole couplings", "method": {"name": "r²SCAN+U (U = 1.4 eV on Ti)", "program": "dft", "known_error": "In our tests on 74 crystals, none a known magnet or with a U, 83 quadrupole couplings lay typically 10% from the measured ones, but small ones can be far off, and in four salts with nearly degenerate d orbitals Fe's Mössbauer splittings were mostly 1.6 to 3 times too large."}, "notes": ["The gradients are for atoms at rest. Vzz is the tensor's principal value of largest size. A coupling is the size of eQVzz/h, for the isotope's tabulated quadrupole moment Q (Stone, IAEA, INDC(NDS)-0833, 2021). A site's number counts its element's sites in the structure's order.", "The gradients are those of the magnetic state, whose order, uneven filling of the orbitals or slight distortion can give a site a gradient or an asymmetry that the structure's symmetry forbids. Where it makes a site's atoms differ, the largest is given. An NQR line leaves out the hyperfine field of that order, which would split it.", "The remaining notes are on the crystal's structure and ground state.", "In our tests on five chlorides and bromides, the gap in r²SCAN with a U was up to 1.5 eV too narrow. We have tested no fluoride, whose gap may be several eV too narrow.", "r²SCAN+U can choose the wrong magnetic order, or give one to a crystal that really has none.", "A U can give moments to a compound with one d electron that really has none, as it does the metal SrVO₃, and VO₂, whose ions really pair.", "With a U, an order of the d orbitals can distort a crystal far more than it really does."], "caution": "The crystal's structure or ground state is in some doubt; see the notes after the results.", "structure": {"cell": {"a": 12.618, "b": 4.791, "c": 5.479, "beta": 103.46}, "sites": [["Ti", "4a", 0, 0.2353, 0], ["Ti", "4a", 0.1934, 0.2601, 0.4136], ["O", "4a", 0.0426, 0.0611, 0.3215], ["O", "4a", 0.1334, 0.4304, 0.0664], ["F", "4a", 0.2403, 0.0659, 0.7466], ["F", "4a", 0.3487, 0.3889, 0.4541], ["F", "4a", 0.447, 0.0558, 0.188]], "relaxed_in": "r²SCAN+U (U = 1.4 eV on Ti)", "starting_structure": "a guess, made by putting other elements into another crystal's structure, and relaxing or resizing it with learned potentials"}, "values": {"sites": {"Ti1": {"Vzz_1e21_V_per_m2": 1.66, "asymmetry": 0.69, "Vzz_axis": "at 30° to its shortest bond (to O)", "isotope": "49Ti", "quadrupole_coupling_size_MHz": 9.91, "highest_NQR_line_MHz": 2.02}, "Ti2": {"Vzz_1e21_V_per_m2": 4.15, "asymmetry": 0.52, "Vzz_axis": "along its bonds to F and O", "isotope": "49Ti", "quadrupole_coupling_size_MHz": 24.8, "highest_NQR_line_MHz": 5.16}, "O1": {"Vzz_1e21_V_per_m2": -2.99, "asymmetry": 0.61, "isotope": "17O", "quadrupole_coupling_size_MHz": 1.85, "highest_NQR_line_MHz": 0.523}, "O2": {"Vzz_1e21_V_per_m2": -2.69, "asymmetry": 0.13, "isotope": "17O", "quadrupole_coupling_size_MHz": 1.66, "highest_NQR_line_MHz": 0.497}, "F1": {"Vzz_1e21_V_per_m2": 7.08, "asymmetry": 0.27}, "F2": {"Vzz_1e21_V_per_m2": 8.1, "asymmetry": 0.25}, "F3": {"Vzz_1e21_V_per_m2": 8.22, "asymmetry": 0.26}}}, "ground_state": {"method": "r²SCAN+U", "program": "dft", "energy_above_hull_meV_per_atom": 15, "magnetic_order": "ferromagnetic", "kind_of_order_is_decided_in_this_method": false}, "notes_on_the_results": {"notes": ["The remaining notes are on the crystal's structure and ground state.", "The crystal's relaxation began in space group P-1 with 14 atoms in the primitive cell, and didn't keep that symmetry.", "The magnetic order is undecided, since the lowest states are too close to rank with confidence.", "The electrons with a U may settle in several states, and this is the lowest that a search found in this cell."]}, "run_times": {"this_property": ["r²SCAN+U single point with electric field gradients (14 atoms, 240 k-points, spin-polarised): 78 s on 16 vCPUs (Intel Xeon)."]}}